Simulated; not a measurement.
{"formula": "CsMgMnBr5", "space_group": "C2/c", "property": "Bader charges", "method": {"name": "r²SCAN+U+rVV10 (U = 1.7 eV on Mn), with Bader's analysis of the density", "program": "our DFT code", "known_error": "In our tests on over 100 crystals, our DFT code's and VASP's mean charges of an element differed by 0.01 e in the median, and by about 0.3 e at most, in perchlorates, where our DFT code's match a calculation with all the electrons."}, "notes": ["Sites are numbered by element in the order of the structure's list, and are given only where an element's atoms differ by 0.05 e or more.", "A Bader charge is not an oxidation state: in a salt it's usually smaller, and in an alloy it also counts how the atoms share the space.", "Our own script averages the atoms' charges, and gives any maximum of the density on a bond between two like atoms of a non-metal or metalloid to those atoms.", "The remaining notes are on the crystal's structure and ground state.", "In our tests on five chlorides and bromides, the gap in r²SCAN with a U was up to 1.5 eV too narrow.", "r²SCAN+U+rVV10 can choose the wrong magnetic order, or give one to a crystal that really has none."], "structure": {"cell": {"a": 9.287, "b": 12.507, "c": 9.712, "beta": 110.25}, "sites": [["Cs", "4e", 0, 0.3487, 0.25], ["Mg", "4a", 0, 0, 0], ["Mn", "4e", 0, 0.6893, 0.25], ["Br", "4e", 0, 0.0656, 0.25], ["Br", "8f", 0.1084, 0.1958, 0.5976], ["Br", "8f", 0.1974, 0.4208, 0.9453]], "relaxed_in": "r²SCAN+U+rVV10 (U = 1.7 eV on Mn)", "starting_structure": "a calculated one from the Alexandria database"}, "values": {"mean_charges_e": {"Cs": 0.85, "Mg": 1.72, "Mn": 1.32, "Br": -0.78}, "charges_of_unlike_sites_e": {"Br1": -0.85, "Br2": -0.76, "Br3": -0.76}, "mean_basin_volumes_Å3": {"Cs": 37.8, "Mg": 6.1, "Mn": 15.2, "Br": 40.6}}, "ground_state": {"method": "r²SCAN+U+rVV10", "program": "our DFT code", "energy_above_hull_meV_per_atom": 84, "magnetic_order": "antiferromagnetic"}, "run_times": {"this_property": ["Our DFT code, r²SCAN+U+rVV10 single point with Bader charges (32 atoms, 48 k-points, spin-polarised): 85 s on 16 vCPUs (Intel Xeon)."]}}